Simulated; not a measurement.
{"formula": "Cu3Mg(OH)6Cl2", "space_group": "P-3m1", "property": "phonon spectrum", "method": {"name": "harmonic phonons by finite displacements in r²SCAN+rVV10", "program": "The DFT code for the forces and phonopy 4.13 for the interpolation, with our own scripts for the force constants and sums", "known_error": "In our tests of r²SCAN on magnetic insulators, mostly with a U, the highest optical frequency at Γ, without any longitudinal shift, was typically 1% from the measured one and at worst 35% (17 crystals), and the entropy, which lacks the spins' part, up to 22% too low (4)."}, "notes": ["The force constants are from frozen waves at 4 distinct wavevectors, on a superlattice that is at least 11 Å across.", "The LO–TO splitting is from Born charges and ε∞ found by perturbation theory with PBEsol+U, on the crystal as relaxed in PBEsol+U, with a U of 7 eV on Cu, so the longitudinal modes and the highest frequency are less sure than the rest.", "The optical frequencies at Γ are without the shift of the longitudinal modes.", "The sums over the modes are given whether or not the crystal survives to each temperature, and leave out anharmonicity, thermal expansion and the spins' part.", "An instability between the calculated wavevectors could be missed, as could a weak one to a uniform strain.", "The Debye temperature is that of a Debye spectrum with the same mean frequency, and can lie far from the usual one, which rests on the sound waves.", "The dispersion's lines are in the reciprocal axes of the conventional cell, and run from Γ up to the wave that doubles the primitive cell. A point with * is interpolated, which is least sure for the lowest branches, and can make a real mode imaginary. At ζ = 0 the longitudinal modes have their shift for that direction.", "The remaining notes are on the crystal's structure and ground state.", "Without a U, the gap in r²SCAN+rVV10 of a compound with moments on an open d shell can be several times too narrow.", "r²SCAN+rVV10 can choose the wrong magnetic order, or give one to a crystal that really has none."], "caution": "Some of these results are doubtful; see the notes after them.", "structure": {"cell": {"a": 6.196, "c": 5.717}, "sites": [["Cu", "3e", 0.5, 0, 0], ["Mg", "1a", 0, 0, 0], ["O", "6i", 0.1753, 0.8247, 0.1586], ["H", "6i", 0.2, 0.8, 0.3226], ["Cl", "2d", "1/3", "2/3", 0.628]], "relaxed_in": "r²SCAN+rVV10", "starting_structure": "a measured one from the Crystallography Open Database"}, "values": {"has_imaginary_modes": false, "highest_frequency_cm-1": 3644, "optical_frequencies_at_gamma_cm-1": [93, 93, 125, 125, 132, 132, 149, 149, 160, 165, 173, 197, 226, 293, 293, 318, 318, 319, 342, 342, 405, 417, 419, 419, 460, 460, 477, 477, 479, 480, 495, 495, 500, 783, 783, 791, 791, 794, 831, 887, 887, 902, 902, 911, 952, 3542, 3542, 3547, 3547, 3571, 3571], "highest_longitudinal_frequency_at_gamma_cm-1": 3644, "frequencies_at_zone_boundary_cm-1": {"A": [48, 48, 93, 104, 104, 111, 111, 130, 130, 147, 147, 168, 173, 173, 199, 230, 294, 294, 319, 319, 322, 341, 341, 412, 418, 418, 419, 461, 461, 477, 477, 479, 485, 496, 496, 513, 788, 788, 788, 788, 808, 817, 888, 888, 898, 898, 921, 963, 3543, 3543, 3544, 3544, 3574, 3633], "L": [66, 89, 90, 106, 115, 115, 118, 121, 128, 139, 145, 171, 173, 178, 181, 196, 281, 294, 319, 330, 350, 350, 388, 389, 417, 435, 438, 441, 449, 466, 469, 477, 486, 492, 496, 500, 779, 795, 797, 821, 829, 846, 868, 897, 899, 900, 935, 941, 3544, 3544, 3545, 3546, 3579, 3587], "M": [76, 78, 89, 92, 108, 126, 129, 131, 137, 138, 154, 160, 160, 174, 183, 201, 284, 295, 319, 329, 344, 350, 382, 384, 417, 435, 438, 441, 450, 465, 471, 484, 485, 493, 495, 505, 775, 794, 799, 822, 825, 852, 880, 896, 897, 914, 921, 927, 3543, 3546, 3547, 3547, 3570, 3570]}, "dispersion_cm-1": {"(ζ, 0, 0)": {"ζ = 0": [0, 0, 0, 93, 98, 125, 125, 132, 143, 149, 156, 160, 165, 173, 197, 226, 293, 293, 318, 319, 324, 342, 342, 405, 417, 419, 430, 460, 477, 477, 479, 480, 481, 495, 500, 510, 783, 783, 791, 794, 831, 833, 887, 887, 902, 905, 911, 952, 3542, 3547, 3547, 3548, 3571, 3571], "ζ = 1/4*": [40, 51, 86, 92, 96, 125, 126, 130, 140, 145, 156, 160, 163, 176, 182, 210, 302, 306, 306, 310, 333, 349, 364, 397, 414, 417, 437, 453, 471, 472, 480, 482, 483, 491, 495, 508, 778, 789, 796, 805, 830, 842, 885, 892, 899, 910, 912, 943, 3543, 3546, 3546, 3548, 3571, 3571], "ζ = 1/2": [76, 78, 89, 92, 108, 126, 129, 131, 137, 138, 154, 160, 160, 174, 183, 201, 284, 295, 319, 329, 344, 350, 382, 384, 417, 435, 438, 441, 450, 465, 471, 484, 485, 493, 495, 505, 775, 794, 799, 822, 825, 852, 880, 896, 897, 914, 921, 927, 3543, 3546, 3547, 3547, 3570, 3570]}, "(ζ, ζ, 0)": {"ζ = 0": [0, 0, 0, 93, 98, 125, 125, 132, 143, 149, 156, 160, 165, 173, 197, 226, 293, 293, 318, 319, 324, 342, 342, 405, 417, 419, 430, 460, 477, 477, 479, 480, 481, 495, 500, 510, 783, 783, 791, 794, 831, 833, 887, 887, 902, 905, 911, 952, 3542, 3547, 3547, 3548, 3571, 3571], "ζ = 1/3*": [83, 83, 85, 100, 121, 121, 122, 137, 137, 139, 159, 159, 166, 169, 180, 180, 288, 288, 331, 338, 338, 363, 363, 395, 419, 419, 443, 453, 457, 457, 467, 479, 479, 492, 503, 503, 784, 794, 794, 823, 823, 858, 871, 906, 906, 909, 920, 920, 3544, 3544, 3547, 3548, 3570, 3570], "ζ = 1/2": [76, 78, 89, 92, 108, 126, 129, 131, 137, 138, 154, 160, 160, 174, 183, 201, 284, 295, 319, 329, 344, 350, 382, 384, 417, 435, 438, 441, 450, 465, 471, 484, 485, 493, 495, 505, 775, 794, 799, 822, 825, 852, 880, 896, 897, 914, 921, 927, 3543, 3546, 3547, 3547, 3570, 3570]}, "(0, 0, ζ)": {"ζ = 0": [0, 0, 0, 93, 93, 125, 125, 132, 132, 149, 149, 165, 173, 185, 222, 237, 293, 293, 318, 318, 319, 342, 342, 406, 417, 419, 419, 460, 460, 477, 477, 479, 480, 495, 495, 512, 783, 783, 791, 791, 794, 831, 887, 887, 902, 902, 917, 952, 3542, 3542, 3547, 3547, 3571, 3644], "ζ = 1/4*": [34, 34, 62, 95, 95, 124, 124, 129, 129, 148, 148, 167, 173, 179, 213, 233, 293, 293, 318, 318, 320, 342, 342, 409, 418, 418, 418, 460, 460, 477, 477, 479, 482, 496, 496, 513, 785, 785, 790, 790, 799, 826, 888, 888, 900, 900, 919, 958, 3542, 3542, 3546, 3546, 3572, 3639], "ζ = 1/2": [48, 48, 93, 104, 104, 111, 111, 130, 130, 147, 147, 168, 173, 173, 199, 230, 294, 294, 319, 319, 322, 341, 341, 412, 418, 418, 419, 461, 461, 477, 477, 479, 485, 496, 496, 513, 788, 788, 788, 788, 808, 817, 888, 888, 898, 898, 921, 963, 3543, 3543, 3544, 3544, 3574, 3633]}}, "density_of_states": {"bin_width_cm-1": 200, "percent_of_modes": [29, 15, 23, 6, 17, 0, 0, 0, 0, 0, 0, 0, 0, 0, 0, 0, 0, 11, 0]}, "mean_frequency_cm-1": 778, "mean_frequency_by_element_cm-1": {"Cu": 199, "Mg": 308, "O": 468, "H": 1669, "Cl": 140}, "debye_temperature_of_the_mean_frequency_K": 1493, "widest_gap_cm-1": 2579, "branch_groups": [{"branches": 16, "range_cm-1": [0, 237], "kinetic_energy_percent": {"Cu": 43, "Cl": 37, "O": 13}}, {"branches": 20, "range_cm-1": [281, 513], "kinetic_energy_percent": {"O": 73, "Mg": 11, "Cu": 10}}, {"branches": 6, "range_cm-1": [775, 858], "kinetic_energy_percent": {"H": 91}}, {"branches": 6, "range_cm-1": [865, 963], "kinetic_energy_percent": {"H": 93}}, {"branches": 4, "range_cm-1": [3542, 3548], "kinetic_energy_percent": {"H": 94}}, {"branches": 2, "range_cm-1": [3570, 3644], "kinetic_energy_percent": {"H": 94}}], "zero_point_energy_meV_per_atom": 144.7, "vibrational_free_energy_meV_per_atom": {"50 K": 145, "100 K": 143, "200 K": 135, "298 K": 122, "600 K": 50, "1000 K": -92}, "vibrational_entropy_J_per_K_mol_atoms": {"50 K": 1.2, "100 K": 4.4, "200 K": 10.7, "298 K": 16.1, "600 K": 28.6, "1000 K": 39.2}, "isochoric_heat_capacity_J_per_K_mol_atoms": {"50 K": 2.8, "100 K": 6.5, "200 K": 12.0, "298 K": 15.4, "600 K": 19.8, "1000 K": 21.7}, "isochoric_specific_heat_at_298_K_J_per_g_K": 0.714, "mean_on_site_force_constant_N_per_m": {"Cu": 224, "Mg": 158, "O": 410, "H": 263, "Cl": 46}, "rms_displacement_along_one_axis_at_298_K_Å": {"Cu": 0.096, "Mg": 0.094, "O": 0.095, "H": 0.159, "Cl": 0.119}, "rms_displacement_along_one_axis_at_0_K_Å": {"Cu": 0.045, "Mg": 0.054, "O": 0.058, "H": 0.133, "Cl": 0.061}, "rms_displacement_by_axis_at_298_K_Å": {"Cu": {"c": 0.117, "perpendicular to c": 0.083}, "Mg": {"c": 0.115, "perpendicular to c": 0.081}, "O": {"c": 0.103, "perpendicular to c": 0.09}, "H": {"c": 0.123, "perpendicular to c": 0.174}, "Cl": {"c": 0.103, "perpendicular to c": 0.126}}}, "ground_state": {"method": "r²SCAN+rVV10", "program": "dft", "energy_above_hull_meV_per_atom": 0, "magnetic_order": "ferromagnetic", "kind_of_order_is_decided_in_this_method": false}, "notes_on_the_results": {"notes": ["The zone's boundary is listed only where a wave doubles the cell. The softest mode there has 65% of its kinetic energy on Cu and 24% on O, and moves the atoms mostly perpendicular to c. Cu moves furthest.", "The displacements are rough, since they rest on long waves that slide layers, chains or molecules past one another.", "The forces are those of its calculated ferromagnetic order at 0 K.", "The remaining notes are on the crystal's structure and ground state.", "The magnetic order is undecided, since the lowest states are too close to rank with confidence."]}, "run_times": {"this_property": ["r²SCAN+rVV10 single point, 57 runs (spin-polarised): from 9 s (18 atoms, 144 k-points) to 61 s (36 atoms, 72 k-points) on 16 vCPUs (AMD EPYC), summing to 35 min.", "PBEsol+U single point, 4 runs (18 atoms, spin-polarised): from 8 s to 10 s (both of those: 36 k-points, light settings) on 4 vCPUs (AMD EPYC), summing to 38 s.", "PBEsol+U search for the lowest filling of the orbitals, 2 runs (18 atoms, 18 k-points, spin-polarised, light settings): 7 to 8 s each on 4 vCPUs (AMD EPYC).", "PBEsol+U relaxation (18 atoms, 4×4×4 k-mesh, spin-polarised, 9 steps): 28 s on 4 vCPUs (AMD EPYC).", "PBEsol+U relaxation (18 atoms, 243 k-points, spin-polarised, 2 steps): 9 s on 16 vCPUs (AMD EPYC).", "PBEsol+U single point with band energies (18 atoms, 243 k-points, bands at 53 k-points, spin-polarised): 10 s on 16 vCPUs (AMD EPYC).", "PBEsol+U single point with band energies (18 atoms, 243 k-points, bands at 16 k-points, spin-polarised): 19 s on 4 vCPUs (AMD EPYC).", "PBEsol+U DFPT permittivity and Born charges with their ground state (18 atoms, 5×5×5 k-mesh, further k-points of its own for the field's response, spin-polarised): 22 s on 16 vCPUs (AMD EPYC).", "phonopy, phonon spectrum and thermal properties from given force constants (18 atoms): 5 s on 4 vCPUs (AMD EPYC).", "phonopy, phonon density of states from given force constants (18 atoms): 3 s on 4 vCPUs (AMD EPYC).", "phonopy, phonon dispersion from given force constants (18 atoms): 2 s on 4 vCPUs (AMD EPYC).", "Together these used 9.7 vCPU-hours."]}}